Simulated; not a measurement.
{"formula": "FeCo2Ga4", "space_group": "I4/mmm", "property": "phonon-limited electrical resistivity", "method": {"name": "An attempt at harmonic phonons and their coupling to each spin's electrons by linear response in PBEsol, without spin–orbit coupling, and then at the Boltzmann equation with the spins held as they came out, whose result our own script scales to the converged plasma energies", "program": "dft"}, "notes": ["Magnons and disorder of the spins are left out. They add to the resistivity and mix the two spins' currents, the more so the nearer the ordering temperature is, which isn't calculated here.", "These numbers are for spins that are held in order, which can itself make directions differ. If the real crystal orders only below 300 K, or not at all, then at 300 K its current isn't polarised, and any disordered moments may scatter more than the phonons do.", "It's in PBEsol since we don't run r²SCAN's linear response on magnets.", "The remaining notes are on the crystal's structure and ground state.", "r²SCAN puts the magnetic metals Cr, Fe and Co too low in energy beside many of their compounds, so one that has been made can seem unstable, most of all where that element is among its competing phases.", "r²SCAN can give a metal moments that are too large, or that the real one lacks, and can choose the wrong order."], "caution": "Some of these results are doubtful; see the notes after them.", "structure": {"cell": {"a": 5.677, "c": 5.766}, "sites": [["Fe", "2a", 0, 0, 0], ["Co", "4c", 0, 0.5, 0], ["Ga", "8f", 0.25, 0.25, 0.25]], "relaxed_in": "r²SCAN", "starting_structure": "a calculated one from the Alexandria database"}, "values": {"resistivity_300K_microohm_cm": null}, "ground_state": {"method": "r²SCAN", "program": "dft", "energy_above_hull_meV_per_atom": 78, "magnetic_order": "ferrimagnetic"}, "notes_on_the_results": {"notes": ["No value is given. PBEsol loses or turns 72% of its moments, so the response would be of another state than the ground state's. Either state may be the real one.", "The run's numbers follow all the same. They may be far off.", "The DFT code relaxed the crystal again in PBEsol, starting from the ground state's magnetic order, where its volume is 3.6% smaller. The moments within its atoms' spheres are 70% below the ground state's, and its net moment is 0.35 μB per formula unit, against the ground state's 0.23. Linear response gave its harmonic phonons and their coupling to each spin's electrons, on a mesh that stands for a supercell 11 Å wide.", "With the spins held as they came out, the Boltzmann equation gives a perfect crystal 18.7 μΩ cm from phonons at 300 K, as the inverse of its mean conductivity. It is 21.3 in the plane of a and b, and 15.1 along c. The mean free path, weighted by the current, is 12.1 nm.", "Carriers, in PBEsol: those of the majority spin have a plasma energy of 2.16 eV and 0.16 states per eV per atom, with λ = 0.15 and λ_tr = 0.15. Those of the minority have a plasma energy of 2.42 eV and 0.18 states per eV per atom, with λ = 0.18 and λ_tr = 0.20. λ_tr counts each collision by how much it turns the current.", "By Ziman's formula, each spin's conductivity goes as its plasma energy squared over λ_tr. If only phonons scatter, and no collision flips a spin, the current's spin polarisation is then 0% in the mean over directions, and runs from −9% to +13% with the direction.", "By Drude's formula, the resistivity is scaled from the plasma energies on the Fermi surface's mesh to the converged ones. On half as many points along each axis of that mesh, it differs by up to 4%. For any spin that carries much of the current, the full mesh's density of states is within 3% of the converged one. The phonons' own mesh wasn't refined. At q = (0.5, 0, 0.5) in the reciprocal axes of the cell that is given, where a distortion would double the primitive cell, the phonons are merely interpolated, so an instability there could be missed."], "on_the_method": {"known_error": "It leaves out magnons and disorder of the spins, and in our tests it gave 0.24 to 0.79 times the measured resistivities of seven magnets that are ordered at 300 K, and Fe's current a polarisation of 21%, against 77% measured in a film (arXiv:2412.20531). Those runs had passed the checks that this one failed."}}, "run_times": {"this_property": ["PBEsol single point, 2 runs (7 atoms, spin-polarised): 8 s (5×5×5 k-mesh) and 20 s (10×10×10 k-mesh) on 4 vCPUs (AMD EPYC).", "PBEsol relaxation (7 atoms, 8×8×8 k-mesh, spin-polarised, 5 steps): 22 s on 4 vCPUs (AMD EPYC).", "PBEsol DFPT electron–phonon coupling with its ground state and Boltzmann resistivity (7 atoms, 432 k-points, 16-point q-mesh, 8,192-point fine k- and q-mesh, spin-polarised): 22 min on 60 vCPUs (Intel Xeon).", "Together these used 22 vCPU-hours."]}}